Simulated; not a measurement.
{"material": "amorphous SiO₂/largely crystalline HfO₂ with an oxide layer of 75% Zr and 25% B", "family": "dipole layers between amorphous silica and largely crystalline hafnia", "design": {"dopant": "B", "codopant": "Zr", "share": 75}, "added_cations_1e14_per_cm2": {"B": 1.81, "Zr": 5.44}, "method": "Learned potentials made this structure. NEP89 quenched the two films, and PET-MAD relaxed them, and then, with every mass set to 25 u, melted the middle of the stack at 5000 K, held it at 3200 K for 4.5 ps, cooled it to 1400 K in 9 ps and then to 100 K, and relaxed it. r²SCAN at 500 eV (PAW, Γ point, dipole correction) then relaxed it for up to 12 steps, towards 0.12 eV/Å. Atoms tagged 0 stayed where the potentials put them, and those tagged 2 moved as one body. The undoped stacks' and crystalline oxides' values were calculated beforehand in the DFT code, with the same PAW files. A threshold shift is the vacuum step of a blank, which is the same stack with a layer of HfO₂, less this stack's.", "check_against_measurements": "This method missed its check: for six elements, differences between mean shifts were 0.32 V off, where 0.25 was allowed and predicting no change gives 0.44. That supports a large change's direction, and not its size. The other quantities are unchecked. No measured shift was compared for B. No measured shift was compared for Zr.", "limits": "There is no silicon channel, gate metal or fixed charge, and the layer was put at the interface by hand. The potentials have no explicit long-range electrostatics. PET-MAD's energies favour large dipoles more than r²SCAN's do, so it probably exaggerates differences between layers. The slab's free faces can set its gap. The melt's height is fixed by an assumed volume for each oxide, which the added thickness mostly repeats.", "note": "This is one small glass. Its step scatters from glass to glass by 0.6 to 1.2 V, depending on the layer, so only the mean of many is a prediction. A state's shares are as the DFT code divides it among the atoms, and another division would give other shares.", "zero_of_the_shifts": "The blank only adds HfO₂ to HfO₂, which should shift nothing, yet its vacuum step lies 0.26 ± 0.05 V from that of the stack with no layer, for an unknown cause. So the zero of these shifts is unsure by about that much, and those from the blank were mostly more negative than the measured ones. This layer's mean shift is negative from the blank and positive from the stack with no layer, so the calculation doesn't show which way it moves a threshold.", "threshold_shift_of_all_cells_V": {"mean": -0.106, "standard_error": 0.074, "cells": 128, "mean_from_the_stack_with_no_layer": 0.158}, "r2SCAN": {"vacuum_step_hafnia_less_silica_eV": -2.336, "slab_gap_eV": 3.746, "highest_filled_state_shares": {"O": 0.94, "Si": 0.0, "Hf": 0.01, "Zr": 0.03, "B": 0.01}, "lowest_empty_state_shares": {"O": 0.38, "Si": 0.0, "Hf": 0.62, "Zr": 0.0, "B": 0.0}, "threshold_shift_V": 1.245, "largest_force_left_eV_per_angstrom": 0.119, "dopants": {"B": {"effective_coordination_number": 2.95, "oxygen_bond_angstrom": 1.382, "share_of_its_oxygens_on_Si": 0.17, "share_of_its_oxygens_on_Hf": 0.33}, "Zr": {"effective_coordination_number": 4.82, "oxygen_bond_angstrom": 2.053, "share_of_its_oxygens_on_Si": 0.29, "share_of_its_oxygens_on_Hf": 0.61}}, "Si_O_Si_bridges": 43, "oxygens_on_one_Si": 10, "O_O_bonds": 0}, "structure_from_the_learned_potentials": {"cell_angstrom": [10.5, 10.5, 29.0], "elements": "O O O Si O O Si Si O O O O O O Si O O Si Si O O O Si O O Si Si Si Si O O O Si Si O O O O O O O O O Si O Si O O O O O O Si Si Si O Si O Si O Si O O Si O Si Si O O O O O O O Hf Hf O O O Hf O O O Hf O Hf Hf O O O O Hf O Hf O O Hf O Hf O Hf O O Hf O Hf O O O O O O Hf O O O O Hf Hf Hf O O O O O Hf O Hf O O O Hf Hf Hf O O Hf O Hf O O O O O O O O O O Zr O Zr O Zr O Zr O O Zr Zr B B O O O O O", "tags": "01010100010011000111100111110000001010000111001100110011100000001111001121211112211112222111111121111222212212222111221122211112121121122122112111111111111111111111111", "positions_angstrom": [[1.491, 1.993, 8.773], [2.52, 4.003, 10.32], [9.067, 2.102, 5.267], [4.768, 9.841, 16.914], [9.126, 8.83, 7.424], [3.078, 5.026, 12.717], [10.117, 4.784, 8.148], [3.852, 3.66, 6.436], [1.049, 8.034, 7.491], [5.794, 8.651, 17.398], [8.272, 7.332, 5.424], [5.706, 0.946, 7.994], [7.277, 2.124, 9.763], [0.274, 10.209, 8.712], [5.2, 6.271, 7.05], [8.322, 10.027, 5.229], [3.523, 3.583, 7.996], [0.544, 0.983, 9.612], [2.213, 3.935, 11.925], [0.627, 4.224, 12.119], [7.586, 7.703, 10.726], [2.605, 4.09, 5.523], [10.39, 8.672, 8.427], [1.354, 0.459, 10.917], [9.56, 6.309, 11.747], [8.425, 2.261, 10.917], [6.648, 9.02, 10.657], [9.859, 4.792, 11.306], [1.323, 4.971, 5.898], [8.034, 4.657, 5.62], [4.728, 7.453, 6.044], [4.507, 6.543, 8.498], [7.152, 0.854, 8.745], [3.943, 8.838, 6.34], [5.286, 8.635, 9.91], [4.949, 4.838, 6.346], [10.19, 4.806, 9.718], [9.481, 3.463, 7.444], [6.614, 1.457, 5.548], [8.233, 0.871, 7.526], [0.058, 4.29, 5.158], [7.396, 10.049, 9.642], [2.493, 2.373, 12.369], [4.025, 7.97, 9.196], [1.112, 4.947, 7.526], [1.286, 8.006, 5.879], [9.768, 1.778, 10.146], [3.608, 1.654, 10.137], [4.82, 10.1, 5.914], [6.773, 6.34, 7.311], [8.593, 3.789, 11.447], [10.088, 7.935, 9.812], [9.26, 3.594, 5.827], [5.319, 1.043, 6.403], [2.823, 2.83, 9.245], [4.288, 7.991, 12.851], [2.748, 1.089, 11.422], [9.29, 6.03, 7.509], [9.034, 8.709, 5.8], [0.013, 8.662, 5.15], [8.076, 6.075, 6.428], [2.578, 8.879, 5.49], [1.52, 6.485, 5.401], [8.101, 0.973, 5.903], [6.395, 9.665, 12.112], [2.988, 8.523, 12.032], [9.155, 7.744, 11.141], [2.926, 7.999, 10.465], [3.565, 8.89, 7.919], [4.25, 2.17, 6.007], [3.388, 10.206, 12.118], [8.155, 1.35, 12.207], [7.008, 5.254, 23.143], [0.458, 5.308, 16.814], [4.296, 5.491, 23.243], [5.246, 8.68, 19.506], [3.766, 9.674, 18.217], [0.317, 0.721, 17.3], [1.464, 3.133, 15.378], [4.412, 1.588, 23.282], [8.32, 0.139, 23.285], [9.456, 9.351, 18.778], [8.853, 2.857, 16.011], [8.937, 7.506, 19.7], [6.118, 5.024, 13.049], [7.077, 7.181, 22.457], [1.514, 3.447, 21.674], [5.374, 7.204, 23.676], [0.093, 3.371, 23.262], [8.198, 1.471, 18.224], [6.253, 6.438, 15.179], [0.737, 5.029, 18.832], [10.396, 0.935, 13.871], [0.05, 1.856, 15.59], [8.547, 1.069, 20.883], [1.673, 8.213, 12.952], [9.67, 8.962, 23.078], [3.751, 7.229, 19.534], [4.124, 5.073, 19.226], [8.028, 5.245, 16.595], [9.944, 0.987, 19.222], [8.136, 7.939, 23.85], [8.423, 6.064, 21.312], [9.286, 4.991, 22.837], [5.803, 1.838, 21.85], [6.11, 1.962, 18.969], [2.826, 1.998, 22.201], [5.006, 5.278, 21.428], [1.226, 10.281, 19.772], [2.442, 4.904, 22.68], [3.09, 10.38, 23.442], [8.595, 8.895, 21.368], [6.498, 3.76, 21.695], [4.721, 3.179, 19.615], [3.463, 9.38, 21.052], [2.26, 4.41, 20.094], [10.369, 6.651, 23.323], [4.285, 8.818, 22.912], [6.75, 6.832, 17.053], [7.297, 1.437, 16.122], [4.743, 3.538, 23.757], [5.604, 10.399, 23.403], [8.131, 3.178, 22.741], [1.136, 6.341, 14.462], [0.888, 7.042, 19.862], [8.386, 3.811, 18.038], [2.703, 4.981, 17.778], [9.497, 1.683, 22.62], [10.27, 3.176, 18.737], [0.318, 0.233, 23.23], [1.249, 8.385, 17.329], [10.03, 9.294, 16.797], [6.94, 10.498, 21.777], [7.191, 4.67, 14.619], [7.032, 7.607, 19.307], [2.989, 7.231, 23.138], [1.799, 0.102, 21.709], [9.244, 5.67, 18.847], [1.405, 6.709, 21.931], [5.91, 8.652, 21.509], [0.459, 1.75, 21.065], [0.145, 4.982, 21.286], [0.947, 8.678, 22.046], [6.062, 0.056, 19.828], [4.24, 3.838, 14.94], [0.024, 8.315, 14.806], [9.306, 8.932, 12.226], [8.703, 7.719, 16.736], [8.986, 5.245, 14.146], [4.543, 6.051, 13.666], [6.579, 3.069, 17.373], [2.108, 8.613, 19.024], [8.886, 0.119, 15.722], [5.1, 10.197, 13.644], [4.541, 1.588, 13.934], [2.39, 4.897, 15.743], [5.569, 0.761, 17.159], [6.372, 2.773, 14.785], [8.74, 10.432, 13.418], [9.796, 6.309, 15.546], [4.942, 2.746, 14.538], [1.02, 7.653, 14.051], [4.276, 9.63, 15.426], [7.347, 3.503, 19.895], [5.628, 5.636, 18.111], [3.61, 6.376, 15.346], [6.834, 0.131, 14.524]]}, "structure_after_r2SCAN": {"cell_angstrom": [10.5, 10.5, 29.0], "elements": "O O O Si O O Si Si O O O O O O Si O O Si Si O O O Si O O Si Si Si Si O O O Si Si O O O O O O O O O Si O Si O O O O O O Si Si Si O Si O Si O Si O O Si O Si Si O O O O O O O Hf Hf O O O Hf O O O Hf O Hf Hf O O O O Hf O Hf O O Hf O Hf O Hf O O Hf O Hf O O O O O O Hf O O O O Hf Hf Hf O O O O O Hf O Hf O O O Hf Hf Hf O O Hf O Hf O O O O O O O O O O Zr O Zr O Zr O Zr O O Zr Zr B B O O O O O", "tags": "01010100010011000111100111110000001010000111001100110011100000001111001121211112211112222111111121111222212212222111221122211112121121122122112111111111111111111111111", "positions_angstrom": [[1.491, 1.993, 8.773], [2.626, 3.947, 10.333], [9.067, 2.102, 5.267], [5.116, 9.513, 16.746], [9.126, 8.83, 7.424], [3.228, 4.855, 12.773], [10.117, 4.784, 8.148], [3.852, 3.66, 6.436], [1.049, 8.034, 7.491], [6.143, 8.306, 17.171], [8.272, 7.332, 5.424], [5.706, 0.946, 7.994], [7.292, 2.074, 9.818], [0.263, 10.196, 8.731], [5.2, 6.271, 7.05], [8.322, 10.027, 5.229], [3.523, 3.583, 7.996], [0.577, 0.963, 9.616], [2.326, 3.827, 11.925], [0.739, 4.124, 12.09], [7.671, 7.599, 10.577], [2.605, 4.09, 5.523], [10.39, 8.672, 8.427], [1.417, 0.406, 10.89], [9.625, 6.209, 11.712], [8.47, 2.189, 10.942], [6.743, 8.924, 10.532], [9.941, 4.683, 11.314], [1.323, 4.971, 5.898], [8.034, 4.657, 5.62], [4.728, 7.453, 6.044], [4.507, 6.543, 8.498], [7.152, 0.854, 8.745], [3.943, 8.838, 6.34], [5.329, 8.608, 9.867], [4.949, 4.838, 6.346], [10.204, 4.707, 9.718], [9.481, 3.463, 7.444], [6.614, 1.457, 5.548], [8.233, 0.871, 7.526], [0.058, 4.29, 5.158], [7.449, 10.006, 9.564], [2.617, 2.264, 12.349], [4.05, 7.963, 9.163], [1.112, 4.947, 7.526], [1.286, 8.006, 5.879], [9.806, 1.752, 10.153], [3.65, 1.576, 10.07], [4.82, 10.1, 5.914], [6.773, 6.34, 7.311], [8.659, 3.702, 11.517], [10.176, 7.822, 9.754], [9.26, 3.594, 5.827], [5.319, 1.043, 6.403], [2.856, 2.787, 9.228], [4.446, 7.89, 12.726], [2.831, 0.996, 11.374], [9.29, 6.03, 7.509], [9.034, 8.709, 5.8], [0.013, 8.662, 5.15], [8.076, 6.075, 6.428], [2.578, 8.879, 5.49], [1.52, 6.485, 5.401], [8.101, 0.973, 5.903], [6.564, 9.531, 12.009], [3.112, 8.435, 11.969], [9.226, 7.609, 11.044], [2.967, 7.947, 10.418], [3.565, 8.89, 7.919], [4.25, 2.17, 6.007], [3.484, 10.11, 12.062], [8.248, 1.251, 12.22], [7.452, 4.82, 22.903], [0.804, 4.903, 16.611], [4.74, 5.057, 23.003], [5.617, 8.279, 19.304], [4.125, 9.296, 18.04], [0.707, 0.33, 17.075], [1.852, 2.815, 15.182], [4.857, 1.154, 23.042], [8.764, -0.294, 23.045], [9.823, 9.012, 18.579], [9.265, 2.508, 15.876], [9.329, 7.12, 19.412], [6.296, 4.878, 12.791], [7.522, 6.748, 22.217], [1.958, 3.013, 21.434], [5.818, 6.77, 23.436], [0.538, 2.937, 23.022], [8.579, 1.094, 18.028], [6.553, 6.23, 14.95], [1.129, 4.615, 18.62], [10.652, 0.713, 13.678], [0.45, 1.536, 15.414], [8.973, 0.649, 20.654], [1.836, 8.05, 12.888], [10.114, 8.528, 22.838], [4.116, 6.811, 19.34], [4.514, 4.674, 19.011], [8.306, 4.883, 16.346], [10.351, 0.609, 18.999], [8.58, 7.506, 23.61], [8.867, 5.63, 21.072], [9.73, 4.557, 22.597], [6.247, 1.404, 21.61], [6.532, 1.546, 18.8], [3.271, 1.564, 21.961], [5.45, 4.844, 21.188], [1.64, 9.84, 19.544], [2.886, 4.47, 22.44], [3.535, 9.946, 23.202], [9.039, 8.461, 21.128], [6.942, 3.326, 21.455], [5.157, 2.792, 19.428], [3.924, 8.972, 20.823], [2.674, 4.012, 19.869], [10.813, 6.217, 23.083], [4.73, 8.384, 22.672], [7.081, 6.486, 16.853], [7.635, 1.164, 15.947], [5.187, 3.104, 23.517], [6.048, 9.965, 23.163], [8.575, 2.744, 22.501], [1.397, 6.099, 14.33], [1.256, 6.625, 19.622], [8.778, 3.45, 17.808], [3.076, 4.613, 17.563], [9.941, 1.249, 22.379], [10.672, 2.774, 18.529], [0.762, -0.2, 22.99], [1.549, 7.989, 17.093], [10.34, 8.961, 16.589], [7.384, 10.064, 21.537], [7.438, 4.478, 14.295], [7.408, 7.2, 19.068], [3.433, 6.798, 22.898], [2.244, -0.332, 21.469], [9.628, 5.266, 18.594], [1.85, 6.275, 21.691], [6.355, 8.218, 21.269], [0.9, 1.325, 20.825], [0.579, 4.538, 21.041], [1.392, 8.244, 21.806], [6.477, -0.373, 19.614], [4.614, 3.651, 14.839], [0.185, 8.009, 14.672], [9.436, 8.787, 12.113], [9.051, 7.327, 16.701], [9.273, 4.998, 13.952], [4.787, 5.952, 13.52], [6.955, 2.704, 17.218], [2.474, 8.18, 18.751], [9.184, -0.204, 15.541], [5.306, 10.04, 13.516], [4.814, 1.438, 13.799], [2.745, 4.606, 15.528], [5.939, 0.414, 17.004], [6.717, 2.566, 14.623], [8.949, 10.265, 13.302], [10.088, 5.947, 15.431], [5.286, 2.556, 14.411], [1.215, 7.398, 13.934], [4.535, 9.393, 15.281], [7.793, 3.092, 19.688], [5.985, 5.259, 17.884], [3.899, 6.182, 15.23], [7.065, -0.12, 14.414]]}, "run_times": ["melt and quench of 2 cells with the learned potential PET-MAD, 64 runs (167 atoms): 2,121 to 6,222 s each on 4 vCPUs (AMD EPYC, Intel Xeon).", "r²SCAN relaxation, 128 runs (167 atoms): 126 to 1,137 s each on 16 vCPUs (AMD EPYC, Intel Xeon).", "HSE06 single point, 4 runs (167 atoms): 639 to 1,405 s each on 16 vCPUs (AMD EPYC, Intel Xeon)."]}